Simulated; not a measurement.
{"formula": "Y2Ni3AuGa4", "space_group": "P-4m2", "property": "plasma frequency and Fermi velocity", "method": {"name": "r²SCAN", "program": "The DFT code and BoltzTraP2 26.3.1", "known_error": "In our tests on 28 metals, its plasma frequencies missed the measured ones by 13% in the median and were mostly too high, most of all in the magnets Fe and FeSn, at 1.7 and 2.6 times the measured."}, "notes": ["BoltzTraP2 interpolated the bands from 765 irreducible k-points. The sums over the Fermi surface are at 300 K, without spin–orbit coupling. The plasma frequency is Drude's, unscreened. All electrons are taken to have one mean free path λ, which isn't calculated. Correlations that make electrons heavier are left out.", "These are the figures of the magnetic order that is given, and can change much with that order."], "caution": "The crystal's structure or ground state is in some doubt; see the notes after the results.", "values": {"plasma_frequency_eV": 4.51, "rms_fermi_velocity_1e5_m_per_s": 4.95, "resistivity_times_mean_free_path_1e-16_ohm_m2": 12.7, "lowest_plasma_frequency_eV": 3.03, "highest_plasma_frequency_eV": 5.1, "resistivity_times_mean_free_path_along_best_axis_1e-16_ohm_m2": 9.96, "resistivity_times_mean_free_path_along_worst_axis_1e-16_ohm_m2": 28.7, "spin_polarisation_of_current_percent": 20}, "structure": {"cell": {"a": 4.05, "c": 10.229}, "sites": [["Y", "2g", 0, 0.5, 0.2637], ["Ni", "1a", 0, 0, 0], ["Ni", "2g", 0, 0.5, 0.6271], ["Au", "1b", 0.5, 0.5, 0], ["Ga", "1c", 0.5, 0.5, 0.5], ["Ga", "1d", 0, 0, 0.5], ["Ga", "2g", 0, 0.5, 0.8531]], "relaxed_in": "r²SCAN", "starting_structure": "a calculated one from the Alexandria database"}, "ground_state": {"method": "r²SCAN", "program": "dft", "energy_above_hull_meV_per_atom": 55, "magnetic_order": "ferromagnetic", "kind_of_order_is_decided_in_this_method": false}, "notes_on_the_results": {"notes": ["The plasma frequency is 5.10 eV in the ab plane and 3.03 along c, with a root mean square of 4.51.", "The resistivity times λ is 9.96 × 10⁻¹⁶ Ω m² in the ab plane and 28.7 along c, with a harmonic mean of 12.7.", "The mean plasma frequency is 3.49 eV for the majority spin and 2.86 eV for the minority spin, which add in squares. In these sums the two spins have 0.27 and 0.27 states per eV and atom, with root-mean-square velocities of 5.39 and 4.45 × 10⁵ m/s. With one relaxation time, the current's spin polarisation is 20%, in favour of the majority spin.", "The remaining notes are on the crystal's structure and ground state.", "The magnetic order is undecided, since the lowest states are too close to rank with confidence. DFT often gives a metal weak moments that the real one lacks, so this one's may not be real."]}, "run_times": {"this_property": ["r²SCAN single point with band energies, 8 runs (10 atoms, 576 k-points, spin-polarised): from 24 s (bands at 56 k-points) to 67 s (bands at 320 k-points) on 16 vCPUs (AMD EPYC), summing to 6.7 min.", "BoltzTraP2, band interpolation and Boltzmann transport, 4 runs (10 atoms, 19 bands): from 6 s (56 irreducible k-points) to 13 s (765 irreducible k-points) on 4 vCPUs (Intel Xeon), summing to 35 s.", "Together these used 1.8 vCPU-hours."]}}